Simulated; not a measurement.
{"formula": "Y2CoRh", "space_group": "Amm2", "property": "plasma frequency and Fermi velocity", "method": {"name": "r²SCAN", "program": "The DFT code and BoltzTraP2 26.3.1", "known_error": "In our tests on 28 metals, its plasma frequencies missed the measured ones by 13% in the median and were mostly too high, most of all in the magnets Fe and FeSn, at 1.7 and 2.6 times the measured."}, "notes": ["BoltzTraP2 interpolated the bands from 540 irreducible k-points. The sums over the Fermi surface are at 300 K, without spin–orbit coupling. The plasma frequency is Drude's, unscreened. All electrons are taken to have one mean free path λ, which isn't calculated. Correlations that make electrons heavier are left out.", "These are the figures of the magnetic order that is given, and can change much with that order.", "The remaining notes are on the crystal's structure and ground state.", "r²SCAN puts the magnetic metals Cr, Fe and Co too low in energy beside many of their compounds, so one that has been made can seem unstable, most of all where that element is among its competing phases.", "r²SCAN can give a metal moments that are too large, or that the real one lacks, and can choose the wrong order."], "caution": "The crystal's structure or ground state is in some doubt; see the notes after the results.", "structure": {"cell": {"a": 3.967, "b": 3.913, "c": 10.945}, "sites": [["Y", "2a", 0, 0, 0], ["Y", "2b", 0.5, 0, 0.2851], ["Co", "2a", 0, 0, 0.7086], ["Rh", "2b", 0.5, 0, 0.5647]], "relaxed_in": "r²SCAN", "starting_structure": "a calculated one from the Alexandria database"}, "values": {"plasma_frequency_eV": 2.11, "rms_fermi_velocity_1e5_m_per_s": 3.2, "resistivity_times_mean_free_path_1e-16_ohm_m2": 38.2, "lowest_plasma_frequency_eV": 1.75, "highest_plasma_frequency_eV": 2.56, "resistivity_times_mean_free_path_along_best_axis_1e-16_ohm_m2": 27.0, "resistivity_times_mean_free_path_along_worst_axis_1e-16_ohm_m2": 54.9}, "ground_state": {"method": "r²SCAN", "program": "dft", "energy_above_hull_meV_per_atom": 108, "magnetic_order": "antiferromagnetic"}, "notes_on_the_results": {"notes": ["The plasma frequency is 2.56 eV along a, 1.94 along b and 1.75 along c, with a root mean square of 2.11. On their own k-mesh, these sums have 0.35 states per eV and atom at the Fermi level.", "The resistivity times λ is 27.0 × 10⁻¹⁶ Ω m² along a, 42.8 along b and 54.9 along c, with a harmonic mean of 38.2.", "The remaining notes are on the crystal's structure and ground state.", "Another structure of this formula, one built by analogy in space group Fm-3m, lies 61 meV per atom below the crystal."]}, "run_times": {"this_property": ["r²SCAN single point with band energies, 5 runs (8 atoms, 486 k-points, spin-polarised): from 27 s to 66 s (both of those: bands at 320 k-points) on 16 vCPUs, summing to 4.0 min.", "BoltzTraP2, band interpolation and Boltzmann transport, 3 runs (8 atoms, 12 bands): from 4 s (90 irreducible k-points) to 7 s (540 irreducible k-points) on 4 vCPUs (AMD EPYC), summing to 17 s.", "Together these used 65 vCPU-minutes."]}}